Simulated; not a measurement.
{"formula": "KMgPO4·6H2O", "space_group": "Pmn2_1", "property": "infrared spectrum", "method": {"name": "r²SCAN+rVV10, from the harmonic vibrations at Γ and the Born charges, with the response to a field in r²SCAN", "program": "dft", "known_error": "In our tests of r²SCAN on 200 measured infrared and Raman lines of 41 crystals, half of the frequencies were within 1.6% and nine in ten within 7%, soft ones worst, but no intensity was compared with a measurement."}, "notes": ["By symmetry, the optical modes are 33A2, seen in Raman spectra alone; and 41A1 + 32B1 + 41B2, seen in both Raman and infrared spectra.", "Only a few kinds of bond are examined in naming a mode's motion, so it may also stretch others.", "The lines are at their harmonic, transverse frequencies, and a negative one is imaginary. Stability away from Γ wasn't calculated. Intensities are areas, averaged over directions and for a mole of the formula as it's written. A relative one has the largest as 100, and is null where symmetry forbids the line. Brackets give the direction of the field that is absorbed. Only the main shares of the kinetic energy are given.", "The remaining notes are on the crystal's structure and ground state.", "The gap in r²SCAN+rVV10 is typically 20 to 30% too narrow, by our tests."], "caution": "Some of these results are doubtful; see the notes after them.", "structure": {"cell": {"a": 6.814, "b": 6.1, "c": 11.001}, "sites": [["K", "2a", 0, 0.1338, 0.0066], ["Mg", "2a", 0, 0.1191, 0.3537], ["H", "2a", 0, 0.6682, 0.3883], ["H", "2a", 0, 0.7698, 0.5212], ["H", "4b", 0.1181, 0.5018, 0.2352], ["H", "4b", 0.204, 0.2864, 0.5458], ["H", "4b", 0.1757, 0.6782, 0.9251], ["H", "4b", 0.1783, 0.8824, 0.7085], ["H", "4b", 0.2497, 0.1297, 0.7192], ["P", "2a", 0, 0.5002, 0.7277], ["O", "2a", 0, 0.4365, 0.275], ["O", "2a", 0, 0.5179, 0.8669], ["O", "2a", 0, 0.7316, 0.6693], ["O", "2a", 0, 0.8065, 0.4331], ["O", "4b", 0.186, 0.3791, 0.6841], ["O", "4b", 0.206, 0.0241, 0.2286], ["O", "4b", 0.2288, 0.2206, 0.4646]], "relaxed_in": "r²SCAN+rVV10", "starting_structure": "a measured one from the Crystallography Open Database"}, "values": {"infrared_active_lines": 114, "strongest_line_cm-1": 3176, "its_intensity_km_per_mol": 4805, "total_intensity_km_per_mol": 34138, "highest_polar_longitudinal_frequency_cm-1": 3527, "lines": [{"frequency_cm-1": -36, "symmetry": "A2", "relative_intensity": null, "raman_active": true, "kinetic_energy": "O 69%, K 17%", "motion": "shifts H₂O groups"}, {"frequency_cm-1": 22, "symmetry": "B1 (∥ a)", "relative_intensity": 0, "raman_active": true, "kinetic_energy": "O 59%, K 39%", "motion": "shifts H₂O groups"}, {"frequency_cm-1": 47, "symmetry": "A1 (∥ c)", "relative_intensity": 0, "raman_active": true, "kinetic_energy": "O 56%, K 22%"}, {"frequency_cm-1": 53, "symmetry": "A2", "relative_intensity": null, "raman_active": true, "kinetic_energy": "K 57%, O 32%"}, {"frequency_cm-1": 54, "symmetry": "B2 (∥ b)", "relative_intensity": 0, "raman_active": true, "kinetic_energy": "K 56%, O 37%"}, {"frequency_cm-1": 79, "symmetry": "A1 (∥ c)", "relative_intensity": 0, "raman_active": true, "kinetic_energy": "K 53%, O 41%"}, {"frequency_cm-1": 81, "symmetry": "A2", "relative_intensity": null, "raman_active": true, "kinetic_energy": "O 90%", "motion": "shifts H₂O groups"}, {"frequency_cm-1": 88, "symmetry": "B1 (∥ a)", "relative_intensity": 0, "raman_active": true, "kinetic_energy": "O 79%, K 17%"}, {"frequency_cm-1": 95, "symmetry": "A1 (∥ c)", "relative_intensity": 1, "raman_active": true, "kinetic_energy": "K 53%, O 41%"}, {"frequency_cm-1": 100, "symmetry": "B2 (∥ b)", "relative_intensity": 0, "raman_active": true, "kinetic_energy": "O 63%, K 18%"}, {"frequency_cm-1": 106, "symmetry": "B1 (∥ a)", "relative_intensity": 0, "raman_active": true, "kinetic_energy": "O 68%, K 20%"}, {"frequency_cm-1": 114, "symmetry": "A1 (∥ c)", "relative_intensity": 0, "raman_active": true, "kinetic_energy": "O 69%, K 25%"}, {"frequency_cm-1": 115, "symmetry": "B2 (∥ b)", "relative_intensity": 0, "raman_active": true, "kinetic_energy": "K 52%, O 39%"}, {"frequency_cm-1": 117, "symmetry": "A2", "relative_intensity": null, "raman_active": true, "kinetic_energy": "O 77%, K 16%"}, {"frequency_cm-1": 129, "symmetry": "B2 (∥ b)", "relative_intensity": 0, "raman_active": true, "kinetic_energy": "O 52%, K 41%"}, {"frequency_cm-1": 134, "symmetry": "B1 (∥ a)", "relative_intensity": 0, "raman_active": true, "kinetic_energy": "O 90%"}, {"frequency_cm-1": 137, "symmetry": "A2", "relative_intensity": null, "raman_active": true, "kinetic_energy": "O 87%"}, {"frequency_cm-1": 146, "symmetry": "A1 (∥ c)", "relative_intensity": 0, "raman_active": true, "kinetic_energy": "O 62%, K 21%"}, {"frequency_cm-1": 149, "symmetry": "B2 (∥ b)", "relative_intensity": 0, "raman_active": true, "kinetic_energy": "O 83%"}, {"frequency_cm-1": 155, "symmetry": "B1 (∥ a)", "relative_intensity": 0, "raman_active": true, "kinetic_energy": "O 86%", "motion": "shifts H₂O groups"}, {"frequency_cm-1": 164, "symmetry": "A1 (∥ c)", "relative_intensity": 0, "raman_active": true, "kinetic_energy": "O 74%", "motion": "shifts H₂O groups"}, {"frequency_cm-1": 168, "symmetry": "A1 (∥ c)", "relative_intensity": 0, "raman_active": true, "kinetic_energy": "O 57%, Mg 26%"}, {"frequency_cm-1": 173, "symmetry": "A2", "relative_intensity": null, "raman_active": true, "kinetic_energy": "O 84%", "motion": "shifts H₂O groups"}, {"frequency_cm-1": 173, "symmetry": "B2 (∥ b)", "relative_intensity": 0, "raman_active": true, "kinetic_energy": "O 63%, Mg 21%"}, {"frequency_cm-1": 187, "symmetry": "A2", "relative_intensity": null, "raman_active": true, "kinetic_energy": "O 91%", "motion": "shifts H₂O groups"}, {"frequency_cm-1": 194, "symmetry": "B1 (∥ a)", "relative_intensity": 0, "raman_active": true, "kinetic_energy": "O 90%", "motion": "shifts H₂O groups"}, {"frequency_cm-1": 209, "symmetry": "B2 (∥ b)", "relative_intensity": 2, "raman_active": true, "kinetic_energy": "O 59%, Mg 22%"}, {"frequency_cm-1": 218, "symmetry": "A2", "relative_intensity": null, "raman_active": true, "kinetic_energy": "O 91%", "motion": "shifts H₂O groups"}, {"frequency_cm-1": 225, "symmetry": "B1 (∥ a)", "relative_intensity": 3, "raman_active": true, "kinetic_energy": "O 74%, Mg 19%", "motion": "shifts H₂O groups"}, {"frequency_cm-1": 229, "symmetry": "B2 (∥ b)", "relative_intensity": 0, "raman_active": true, "kinetic_energy": "O 90%", "motion": "shifts H₂O groups"}, {"frequency_cm-1": 233, "symmetry": "A1 (∥ c)", "relative_intensity": 0, "raman_active": true, "kinetic_energy": "O 86%", "motion": "shifts H₂O groups"}, {"frequency_cm-1": 238, "symmetry": "B2 (∥ b)", "relative_intensity": 1, "raman_active": true, "kinetic_energy": "O 80%", "motion": "shifts H₂O groups"}, {"frequency_cm-1": 244, "symmetry": "B1 (∥ a)", "relative_intensity": 0, "raman_active": true, "kinetic_energy": "O 83%", "motion": "shifts H₂O groups"}, {"frequency_cm-1": 246, "symmetry": "A1 (∥ c)", "relative_intensity": 2, "raman_active": true, "kinetic_energy": "O 66%, Mg 27%", "motion": "shifts H₂O groups"}, {"frequency_cm-1": 251, "symmetry": "A1 (∥ c)", "relative_intensity": 0, "raman_active": true, "kinetic_energy": "O 84%", "motion": "shifts H₂O groups"}, {"frequency_cm-1": 253, "symmetry": "A2", "relative_intensity": null, "raman_active": true, "kinetic_energy": "O 64%, Mg 27%"}, {"frequency_cm-1": 258, "symmetry": "B2 (∥ b)", "relative_intensity": 0, "raman_active": true, "kinetic_energy": "O 70%, Mg 22%", "motion": "shifts H₂O groups"}, {"frequency_cm-1": 271, "symmetry": "A2", "relative_intensity": null, "raman_active": true, "kinetic_energy": "O 86%", "motion": "shifts H₂O groups"}, {"frequency_cm-1": 278, "symmetry": "B1 (∥ a)", "relative_intensity": 0, "raman_active": true, "kinetic_energy": "O 85%", "motion": "shifts H₂O groups"}, {"frequency_cm-1": 287, "symmetry": "B2 (∥ b)", "relative_intensity": 0, "raman_active": true, "kinetic_energy": "O 87%", "motion": "shifts H₂O groups"}, {"frequency_cm-1": 288, "symmetry": "A1 (∥ c)", "relative_intensity": 3, "raman_active": true, "kinetic_energy": "O 89%", "motion": "shifts H₂O groups"}, {"frequency_cm-1": 310, "symmetry": "A1 (∥ c)", "relative_intensity": 0, "raman_active": true, "kinetic_energy": "O 90%", "motion": "shifts H₂O groups"}, {"frequency_cm-1": 319, "symmetry": "A2", "relative_intensity": null, "raman_active": true, "kinetic_energy": "O 83%", "motion": "shifts H₂O groups"}, {"frequency_cm-1": 320, "symmetry": "B1 (∥ a)", "relative_intensity": 5, "raman_active": true, "kinetic_energy": "O 88%", "motion": "shifts H₂O groups"}, {"frequency_cm-1": 325, "symmetry": "B2 (∥ b)", "relative_intensity": 2, "raman_active": true, "kinetic_energy": "O 91%", "motion": "shifts H₂O groups"}, {"frequency_cm-1": 336, "symmetry": "B2 (∥ b)", "relative_intensity": 2, "raman_active": true, "kinetic_energy": "O 87%", "motion": "shifts H₂O groups"}, {"frequency_cm-1": 339, "symmetry": "A1 (∥ c)", "relative_intensity": 0, "raman_active": true, "kinetic_energy": "O 88%", "motion": "shifts H₂O groups"}, {"frequency_cm-1": 354, "symmetry": "B1 (∥ a)", "relative_intensity": 1, "raman_active": true, "kinetic_energy": "O 86%", "motion": "shifts H₂O groups"}, {"frequency_cm-1": 376, "symmetry": "A2", "relative_intensity": null, "raman_active": true, "kinetic_energy": "O 91%", "motion": "shifts H₂O groups"}, {"frequency_cm-1": 382, "symmetry": "B2 (∥ b)", "relative_intensity": 1, "raman_active": true, "kinetic_energy": "O 58%, Mg 35%", "motion": "stretches Mg–O"}, {"frequency_cm-1": 393, "symmetry": "A1 (∥ c)", "relative_intensity": 0, "raman_active": true, "kinetic_energy": "O 89%", "motion": "shifts H₂O groups"}, {"frequency_cm-1": 394, "symmetry": "A1 (∥ c)", "relative_intensity": 0, "raman_active": true, "kinetic_energy": "O 46%, Mg 46%", "motion": "stretches Mg–O"}, {"frequency_cm-1": 397, "symmetry": "B2 (∥ b)", "relative_intensity": 0, "raman_active": true, "kinetic_energy": "O 83%", "motion": "shifts H₂O groups"}, {"frequency_cm-1": 433, "symmetry": "A2", "relative_intensity": null, "raman_active": true, "kinetic_energy": "O 93%", "motion": "bends PO₄ groups"}, {"frequency_cm-1": 446, "symmetry": "B2 (∥ b)", "relative_intensity": 0, "raman_active": true, "kinetic_energy": "O 72%, Mg 23%", "motion": "stretches Mg–O"}, {"frequency_cm-1": 451, "symmetry": "B1 (∥ a)", "relative_intensity": 0, "raman_active": true, "kinetic_energy": "O 94%", "motion": "bends PO₄ groups"}, {"frequency_cm-1": 456, "symmetry": "A1 (∥ c)", "relative_intensity": 1, "raman_active": true, "kinetic_energy": "O 55%, Mg 37%", "motion": "stretches Mg–O"}, {"frequency_cm-1": 476, "symmetry": "B1 (∥ a)", "relative_intensity": 2, "raman_active": true, "kinetic_energy": "O 51%, Mg 41%", "motion": "stretches Mg–O"}, {"frequency_cm-1": 477, "symmetry": "A1 (∥ c)", "relative_intensity": 0, "raman_active": true, "kinetic_energy": "O 90%", "motion": "bends PO₄ groups"}, {"frequency_cm-1": 489, "symmetry": "B2 (∥ b)", "relative_intensity": 0, "raman_active": true, "kinetic_energy": "O 64%, Mg 28%", "motion": "stretches Mg–O"}, {"frequency_cm-1": 491, "symmetry": "A2", "relative_intensity": null, "raman_active": true, "kinetic_energy": "O 54%, Mg 38%", "motion": "stretches Mg–O"}, {"frequency_cm-1": 556, "symmetry": "A1 (∥ c)", "relative_intensity": 1, "raman_active": true, "kinetic_energy": "O 72%, P 23%", "motion": "bends PO₄ groups"}, {"frequency_cm-1": 562, "symmetry": "B2 (∥ b)", "relative_intensity": 1, "raman_active": true, "kinetic_energy": "O 74%, P 22%", "motion": "bends PO₄ groups"}, {"frequency_cm-1": 567, "symmetry": "A2", "relative_intensity": null, "raman_active": true, "kinetic_energy": "O 73%, P 21%", "motion": "bends PO₄ groups"}, {"frequency_cm-1": 567, "symmetry": "A1 (∥ c)", "relative_intensity": 0, "raman_active": true, "kinetic_energy": "O 75%, P 18%", "motion": "bends PO₄ groups"}, {"frequency_cm-1": 571, "symmetry": "B2 (∥ b)", "relative_intensity": 1, "raman_active": true, "kinetic_energy": "O 79%, P 16%", "motion": "bends PO₄ groups"}, {"frequency_cm-1": 572, "symmetry": "B1 (∥ a)", "relative_intensity": 3, "raman_active": true, "kinetic_energy": "O 73%, P 20%", "motion": "bends PO₄ groups"}, {"frequency_cm-1": 592, "symmetry": "B1 (∥ a)", "relative_intensity": 2, "raman_active": true, "kinetic_energy": "H 96%", "motion": "turns H₂O groups"}, {"frequency_cm-1": 596, "symmetry": "A2", "relative_intensity": null, "raman_active": true, "kinetic_energy": "H 96%", "motion": "turns H₂O groups"}, {"frequency_cm-1": 730, "symmetry": "A2", "relative_intensity": null, "raman_active": true, "kinetic_energy": "H 96%", "motion": "turns H₂O groups"}, {"frequency_cm-1": 738, "symmetry": "B1 (∥ a)", "relative_intensity": 3, "raman_active": true, "kinetic_energy": "H 97%", "motion": "turns H₂O groups"}, {"frequency_cm-1": 747, "symmetry": "B2 (∥ b)", "relative_intensity": 2, "raman_active": true, "kinetic_energy": "H 95%", "motion": "turns H₂O groups"}, {"frequency_cm-1": 756, "symmetry": "A1 (∥ c)", "relative_intensity": 0, "raman_active": true, "kinetic_energy": "H 95%", "motion": "turns H₂O groups"}, {"frequency_cm-1": 769, "symmetry": "A1 (∥ c)", "relative_intensity": 13, "raman_active": true, "kinetic_energy": "H 91%", "motion": "turns H₂O groups"}, {"frequency_cm-1": 769, "symmetry": "A2", "relative_intensity": null, "raman_active": true, "kinetic_energy": "H 97%", "motion": "turns H₂O groups"}, {"frequency_cm-1": 771, "symmetry": "B1 (∥ a)", "relative_intensity": 0, "raman_active": true, "kinetic_energy": "H 97%", "motion": "turns H₂O groups"}, {"frequency_cm-1": 797, "symmetry": "B2 (∥ b)", "relative_intensity": 0, "raman_active": true, "kinetic_energy": "H 92%", "motion": "turns H₂O groups"}, {"frequency_cm-1": 815, "symmetry": "B1 (∥ a)", "relative_intensity": 2, "raman_active": true, "kinetic_energy": "H 96%", "motion": "turns H₂O groups"}, {"frequency_cm-1": 819, "symmetry": "A2", "relative_intensity": null, "raman_active": true, "kinetic_energy": "H 95%", "motion": "turns H₂O groups"}, {"frequency_cm-1": 824, "symmetry": "B2 (∥ b)", "relative_intensity": 5, "raman_active": true, "kinetic_energy": "H 94%", "motion": "turns H₂O groups"}, {"frequency_cm-1": 824, "symmetry": "A1 (∥ c)", "relative_intensity": 0, "raman_active": true, "kinetic_energy": "H 94%", "motion": "turns H₂O groups"}, {"frequency_cm-1": 832, "symmetry": "B1 (∥ a)", "relative_intensity": 5, "raman_active": true, "kinetic_energy": "H 96%", "motion": "turns H₂O groups"}, {"frequency_cm-1": 844, "symmetry": "A2", "relative_intensity": null, "raman_active": true, "kinetic_energy": "H 96%", "motion": "turns H₂O groups"}, {"frequency_cm-1": 848, "symmetry": "A2", "relative_intensity": null, "raman_active": true, "kinetic_energy": "H 98%", "motion": "turns H₂O groups"}, {"frequency_cm-1": 853, "symmetry": "B1 (∥ a)", "relative_intensity": 0, "raman_active": true, "kinetic_energy": "H 96%", "motion": "turns H₂O groups"}, {"frequency_cm-1": 877, "symmetry": "A1 (∥ c)", "relative_intensity": 0, "raman_active": true, "kinetic_energy": "H 93%", "motion": "turns H₂O groups"}, {"frequency_cm-1": 890, "symmetry": "B2 (∥ b)", "relative_intensity": 0, "raman_active": true, "kinetic_energy": "H 92%", "motion": "turns H₂O groups"}, {"frequency_cm-1": 913, "symmetry": "A2", "relative_intensity": null, "raman_active": true, "kinetic_energy": "H 85%", "motion": "turns H₂O groups"}, {"frequency_cm-1": 916, "symmetry": "B1 (∥ a)", "relative_intensity": 0, "raman_active": true, "kinetic_energy": "H 96%", "motion": "turns H₂O groups"}, {"frequency_cm-1": 925, "symmetry": "A2", "relative_intensity": null, "raman_active": true, "kinetic_energy": "H 95%", "motion": "turns H₂O groups"}, {"frequency_cm-1": 925, "symmetry": "A1 (∥ c)", "relative_intensity": 0, "raman_active": true, "kinetic_energy": "O 58%, H 40%", "motion": "stretches P–O symmetrically"}, {"frequency_cm-1": 925, "symmetry": "B2 (∥ b)", "relative_intensity": 0, "raman_active": true, "kinetic_energy": "O 66%, H 32%", "motion": "stretches P–O symmetrically"}, {"frequency_cm-1": 938, "symmetry": "B2 (∥ b)", "relative_intensity": 1, "raman_active": true, "kinetic_energy": "H 67%, O 24%", "motion": "turns H₂O groups"}, {"frequency_cm-1": 944, "symmetry": "B1 (∥ a)", "relative_intensity": 0, "raman_active": true, "kinetic_energy": "H 81%", "motion": "turns H₂O groups"}, {"frequency_cm-1": 950, "symmetry": "A1 (∥ c)", "relative_intensity": 2, "raman_active": true, "kinetic_energy": "H 55%, O 34%", "motion": "turns H₂O groups"}, {"frequency_cm-1": 952, "symmetry": "B1 (∥ a)", "relative_intensity": 1, "raman_active": true, "kinetic_energy": "H 93%", "motion": "turns H₂O groups"}, {"frequency_cm-1": 958, "symmetry": "A2", "relative_intensity": null, "raman_active": true, "kinetic_energy": "H 90%", "motion": "turns H₂O groups"}, {"frequency_cm-1": 959, "symmetry": "A1 (∥ c)", "relative_intensity": 3, "raman_active": true, "kinetic_energy": "H 79%, O 17%", "motion": "turns H₂O groups"}, {"frequency_cm-1": 972, "symmetry": "B2 (∥ b)", "relative_intensity": 0, "raman_active": true, "kinetic_energy": "H 83%", "motion": "turns H₂O groups"}, {"frequency_cm-1": 974, "symmetry": "A1 (∥ c)", "relative_intensity": 0, "raman_active": true, "kinetic_energy": "H 79%", "motion": "turns H₂O groups"}, {"frequency_cm-1": 982, "symmetry": "B2 (∥ b)", "relative_intensity": 4, "raman_active": true, "kinetic_energy": "H 58%, O 28%", "motion": "turns H₂O groups"}, {"frequency_cm-1": 989, "symmetry": "B2 (∥ b)", "relative_intensity": 15, "raman_active": true, "kinetic_energy": "H 51%, O 32%, P 17%"}, {"frequency_cm-1": 989, "symmetry": "A1 (∥ c)", "relative_intensity": 0, "raman_active": true, "kinetic_energy": "O 40%, H 36%, P 24%", "motion": "stretches P–O antisymmetrically"}, {"frequency_cm-1": 997, "symmetry": "B1 (∥ a)", "relative_intensity": 1, "raman_active": true, "kinetic_energy": "H 94%", "motion": "turns H₂O groups"}, {"frequency_cm-1": 1001, "symmetry": "A2", "relative_intensity": null, "raman_active": true, "kinetic_energy": "H 98%", "motion": "turns H₂O groups"}, {"frequency_cm-1": 1015, "symmetry": "B2 (∥ b)", "relative_intensity": 8, "raman_active": true, "kinetic_energy": "H 79%, O 15%", "motion": "turns H₂O groups"}, {"frequency_cm-1": 1020, "symmetry": "A1 (∥ c)", "relative_intensity": 0, "raman_active": true, "kinetic_energy": "H 83%", "motion": "turns H₂O groups"}, {"frequency_cm-1": 1024, "symmetry": "B1 (∥ a)", "relative_intensity": 24, "raman_active": true, "kinetic_energy": "O 46%, P 30%, H 24%", "motion": "stretches P–O antisymmetrically"}, {"frequency_cm-1": 1031, "symmetry": "A2", "relative_intensity": null, "raman_active": true, "kinetic_energy": "O 46%, P 34%, H 20%", "motion": "stretches P–O antisymmetrically"}, {"frequency_cm-1": 1045, "symmetry": "A1 (∥ c)", "relative_intensity": 21, "raman_active": true, "kinetic_energy": "O 48%, P 35%, H 17%", "motion": "stretches P–O antisymmetrically"}, {"frequency_cm-1": 1098, "symmetry": "B2 (∥ b)", "relative_intensity": 0, "raman_active": true, "kinetic_energy": "O 46%, P 34%, H 19%", "motion": "stretches P–O antisymmetrically"}, {"frequency_cm-1": 1670, "symmetry": "B1 (∥ a)", "relative_intensity": 0, "raman_active": true, "kinetic_energy": "H 94%", "motion": "bends H₂O groups"}, {"frequency_cm-1": 1674, "symmetry": "A1 (∥ c)", "relative_intensity": 0, "raman_active": true, "kinetic_energy": "H 94%", "motion": "bends H₂O groups"}, {"frequency_cm-1": 1678, "symmetry": "A2", "relative_intensity": null, "raman_active": true, "kinetic_energy": "H 94%", "motion": "bends H₂O groups"}, {"frequency_cm-1": 1679, "symmetry": "B2 (∥ b)", "relative_intensity": 0, "raman_active": true, "kinetic_energy": "H 94%", "motion": "bends H₂O groups"}, {"frequency_cm-1": 1692, "symmetry": "A2", "relative_intensity": null, "raman_active": true, "kinetic_energy": "H 94%", "motion": "bends H₂O groups"}, {"frequency_cm-1": 1696, "symmetry": "B2 (∥ b)", "relative_intensity": 5, "raman_active": true, "kinetic_energy": "H 94%", "motion": "bends H₂O groups"}, {"frequency_cm-1": 1700, "symmetry": "B1 (∥ a)", "relative_intensity": 2, "raman_active": true, "kinetic_energy": "H 94%", "motion": "bends H₂O groups"}, {"frequency_cm-1": 1701, "symmetry": "A1 (∥ c)", "relative_intensity": 1, "raman_active": true, "kinetic_energy": "H 94%", "motion": "bends H₂O groups"}, {"frequency_cm-1": 1702, "symmetry": "B2 (∥ b)", "relative_intensity": 0, "raman_active": true, "kinetic_energy": "H 94%", "motion": "bends H₂O groups"}, {"frequency_cm-1": 1710, "symmetry": "A1 (∥ c)", "relative_intensity": 0, "raman_active": true, "kinetic_energy": "H 94%", "motion": "bends H₂O groups"}, {"frequency_cm-1": 1733, "symmetry": "A1 (∥ c)", "relative_intensity": 0, "raman_active": true, "kinetic_energy": "H 94%", "motion": "bends H₂O groups"}, {"frequency_cm-1": 1744, "symmetry": "B2 (∥ b)", "relative_intensity": 0, "raman_active": true, "kinetic_energy": "H 94%", "motion": "bends H₂O groups"}, {"frequency_cm-1": 2972, "symmetry": "A2", "relative_intensity": null, "raman_active": true, "kinetic_energy": "H 92%", "motion": "stretches O–H antisymmetrically"}, {"frequency_cm-1": 2973, "symmetry": "B1 (∥ a)", "relative_intensity": 93, "raman_active": true, "kinetic_energy": "H 92%", "motion": "stretches O–H antisymmetrically"}, {"frequency_cm-1": 2995, "symmetry": "B1 (∥ a)", "relative_intensity": 0, "raman_active": true, "kinetic_energy": "H 92%", "motion": "stretches O–H antisymmetrically"}, {"frequency_cm-1": 2999, "symmetry": "A2", "relative_intensity": null, "raman_active": true, "kinetic_energy": "H 92%", "motion": "stretches O–H antisymmetrically"}, {"frequency_cm-1": 3027, "symmetry": "A1 (∥ c)", "relative_intensity": 38, "raman_active": true, "kinetic_energy": "H 93%", "motion": "stretches O–H"}, {"frequency_cm-1": 3038, "symmetry": "B2 (∥ b)", "relative_intensity": 8, "raman_active": true, "kinetic_energy": "H 93%", "motion": "stretches O–H"}, {"frequency_cm-1": 3042, "symmetry": "A1 (∥ c)", "relative_intensity": 32, "raman_active": true, "kinetic_energy": "H 95%", "motion": "stretches O–H"}, {"frequency_cm-1": 3061, "symmetry": "B2 (∥ b)", "relative_intensity": 55, "raman_active": true, "kinetic_energy": "H 94%", "motion": "stretches O–H"}, {"frequency_cm-1": 3062, "symmetry": "B1 (∥ a)", "relative_intensity": 44, "raman_active": true, "kinetic_energy": "H 92%", "motion": "stretches O–H antisymmetrically"}, {"frequency_cm-1": 3073, "symmetry": "A2", "relative_intensity": null, "raman_active": true, "kinetic_energy": "H 92%", "motion": "stretches O–H antisymmetrically"}, {"frequency_cm-1": 3101, "symmetry": "A1 (∥ c)", "relative_intensity": 90, "raman_active": true, "kinetic_energy": "H 93%", "motion": "stretches O–H"}, {"frequency_cm-1": 3110, "symmetry": "A2", "relative_intensity": null, "raman_active": true, "kinetic_energy": "H 95%", "motion": "stretches O–H symmetrically"}, {"frequency_cm-1": 3129, "symmetry": "B1 (∥ a)", "relative_intensity": 10, "raman_active": true, "kinetic_energy": "H 95%", "motion": "stretches O–H symmetrically"}, {"frequency_cm-1": 3137, "symmetry": "B2 (∥ b)", "relative_intensity": 8, "raman_active": true, "kinetic_energy": "H 93%", "motion": "stretches O–H"}, {"frequency_cm-1": 3155, "symmetry": "A1 (∥ c)", "relative_intensity": 7, "raman_active": true, "kinetic_energy": "H 94%", "motion": "stretches O–H"}, {"frequency_cm-1": 3165, "symmetry": "A1 (∥ c)", "relative_intensity": 0, "raman_active": true, "kinetic_energy": "H 93%", "motion": "stretches O–H"}, {"frequency_cm-1": 3176, "symmetry": "B2 (∥ b)", "relative_intensity": 100, "raman_active": true, "kinetic_energy": "H 94%", "motion": "stretches O–H"}, {"frequency_cm-1": 3200, "symmetry": "B2 (∥ b)", "relative_intensity": 0, "raman_active": true, "kinetic_energy": "H 95%", "motion": "stretches O–H"}, {"frequency_cm-1": 3205, "symmetry": "B1 (∥ a)", "relative_intensity": 35, "raman_active": true, "kinetic_energy": "H 94%", "motion": "stretches O–H"}, {"frequency_cm-1": 3212, "symmetry": "A2", "relative_intensity": null, "raman_active": true, "kinetic_energy": "H 94%", "motion": "stretches O–H"}, {"frequency_cm-1": 3297, "symmetry": "A1 (∥ c)", "relative_intensity": 3, "raman_active": true, "kinetic_energy": "H 96%", "motion": "stretches O–H symmetrically"}, {"frequency_cm-1": 3307, "symmetry": "B2 (∥ b)", "relative_intensity": 2, "raman_active": true, "kinetic_energy": "H 94%", "motion": "stretches O–H"}, {"frequency_cm-1": 3510, "symmetry": "A1 (∥ c)", "relative_intensity": 6, "raman_active": true, "kinetic_energy": "H 94%", "motion": "stretches O–H"}, {"frequency_cm-1": 3514, "symmetry": "B2 (∥ b)", "relative_intensity": 13, "raman_active": true, "kinetic_energy": "H 94%", "motion": "stretches O–H"}]}, "ground_state": {"method": "r²SCAN+rVV10", "program": "dft", "energy_above_hull_meV_per_atom": 0, "magnetic_order": "none"}, "notes_on_the_results": {"notes": ["The second strongest line, at 2973 cm⁻¹, is 93% as strong as the strongest, so a small error could make them change places.", "The Born charges, as means over directions and each element's atoms, are 1.19 for K, 2.02 for Mg, 0.69 for H, 3.24 for P and −1.47 for O. A line's dipole needn't follow from the mean Born charges, since their principal values run from 0.22 to 1.58 for H and from −2.59 to −0.83 for O.", "The polar mode at 22 cm⁻¹ is so soft that a small error in the forces would move it far.", "The lowest vibration at Γ, at 36i cm⁻¹, is too near zero to tell whether the crystal would distort.", "A proton lies in a short hydrogen bond, which harmonic vibrations describe poorly."]}, "run_times": {"this_property": ["r²SCAN+rVV10 finite-difference Γ-point phonons with their ground state (50 atoms, 24 k-points): 13 min on 16 vCPUs (Intel Xeon).", "r²SCAN DFPT permittivity and Born charges with their ground state (50 atoms, 24 k-points, further k-points of its own for the field's response): 27 s on 16 vCPUs (AMD EPYC).", "Together these used 3.5 vCPU-hours."]}}